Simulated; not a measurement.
{"formula": "CaMg2SbAs", "space_group": "P3m1", "property": "lattice thermal conductivity", "of": {"temperature_K": 300}, "method": {"name": "the phonons' Boltzmann equation with three-phonon, four-phonon and isotope scattering, and wave-like tunnelling between branches, on forces from r²SCAN+rVV10", "program": "The DFT code, phono3py 4.13 and FourPhonon 1.3, with our own scripts for the force constants", "known_error": "In our test of r²SCAN near 300 K on 44 crystals that are bonded in three dimensions, it lay typically 13% above single crystals' measured values and 50% above polycrystals', and one in ten was off by a factor of 2."}, "notes": ["Sb and As are ordered here on sites with like surroundings, over which a real sample may mix them at random. The conductivity is the ordered model's. Scattering by disorder is left out, so the disordered alloy's may be several times lower, above all where it mixes unlike masses.", "The conductivity is a mean over directions, for the perfect lattice as it is at 0 K, whether or not that survives to this temperature.", "The force constants were fitted to the forces in 166 randomly displaced supercells, with Born charges found by perturbation theory with r²SCAN.", "The strongest bonds set the cubic forces' share, which says little of a loosely held atom.", "The carriers' medians are weighted by the heat that each mode carries, and that of the free path needn't be the product of the other two. These medians follow whichever modes still carry the heat, so more scattering can raise them.", "Branches are counted from the lowest at each wavevector.", "The phonons' mesh has 2,601 wavevectors, and a listed mode's share of the heat is that of all its equivalent wavevectors together. The modes nearest Γ also stand for the longer waves that the mesh misses, so their shares, and those of the lowest frequencies, depend on the mesh.", "Tunnelling between branches is in the conductivity, and is left out of the shares of the heat and of the medians.", "The grains' walls are taken to scatter every phonon. The values by axis within one grain include tunnelling.", "An element's sites are numbered in the order in which the structure lists them.", "Wavevectors q are in the reciprocal axes of the conventional cell.", "The values leave out spin–orbit coupling.", "The remaining notes are on the crystal's structure and ground state.", "The gap in r²SCAN+rVV10 is typically 20 to 30% too narrow, by our tests.", "With spin–orbit coupling a gap in r²SCAN+rVV10 is usually too narrow, so it needn't be nearer the real one than the gap without."], "values": {"conductivity_W_per_m_K": 4.5, "conductivity_by_axis_W_per_m_K": {"a": 4.7, "b": 4.7, "c": 4.1}, "isotopically_pure_conductivity_W_per_m_K": 4.6, "conductivity_in_100_nm_grains_W_per_m_K": 3.0, "conductivity_by_axis_within_one_100_nm_grain_W_per_m_K": {"a": 3.3, "b": 3.3, "c": 2.4}, "frequency_below_which_heat_is_carried_in_100_nm_grains_cm-1": {"50%": 70, "90%": 133}, "percent_of_heat_by_the_lowest_three_branches_in_100_nm_grains": 70, "lattice_thermal_diffusivity_mm2_per_s": 3.0, "isochoric_heat_capacity_MJ_per_m3_K": 1.52, "heat_carriers": {"median_free_path_nm": 37, "median_speed_km_per_s": 2.5, "median_lifetime_ps": 12, "percent_of_heat_capacity_that_carries_half_the_heat": 1.4}, "frequency_below_which_heat_is_carried_cm-1": {"50%": 54, "90%": 121}, "percent_of_heat_by_frequency_cm-1": {"0 to 20": 3, "20 to 40": 32, "40 to 60": 20, "60 to 80": 17, "80 to 100": 10, "100 to 120": 8, "120 to 140": 5, "140 to 160": 1, "over 160": 4}, "percent_of_heat_by_branch": {"1": 29, "2": 22, "3": 28, "4": 8, "5": 7, "6": 2, "7 to 15": 5}, "modes_that_carry_the_most_heat": [{"branch": 3, "at": "q = (1/17, 0, 0)", "equivalent_wavevectors": 6, "frequency_cm-1": 25, "speed_km_per_s": 5.0, "lifetime_ps": 64, "percent_of_heat": 4.7}, {"branch": 3, "at": "q = (0, 0, 1/9)", "equivalent_wavevectors": 2, "frequency_cm-1": 24, "speed_km_per_s": 4.7, "lifetime_ps": 130, "percent_of_heat": 3.1}, {"branch": 2, "at": "q = (1/17, 0, 1/9)", "equivalent_wavevectors": 6, "frequency_cm-1": 21, "speed_km_per_s": 2.9, "lifetime_ps": 110, "percent_of_heat": 2.3}, {"branch": 1, "at": "q = (1/17, 0, 1/9)", "equivalent_wavevectors": 6, "frequency_cm-1": 21, "speed_km_per_s": 2.8, "lifetime_ps": 110, "percent_of_heat": 2.3}, {"branch": 3, "at": "q = (0, 1/17, 1/9)", "equivalent_wavevectors": 6, "frequency_cm-1": 35, "speed_km_per_s": 4.8, "lifetime_ps": 37, "percent_of_heat": 2.2}, {"branch": 1, "at": "q = (0, 1/17, 1/9)", "equivalent_wavevectors": 6, "frequency_cm-1": 21, "speed_km_per_s": 2.9, "lifetime_ps": 78, "percent_of_heat": 1.7}, {"branch": 1, "at": "q = (1/17, 1/17, 2/9)", "equivalent_wavevectors": 12, "frequency_cm-1": 38, "speed_km_per_s": 2.5, "lifetime_ps": 59, "percent_of_heat": 1.5}, {"branch": 1, "at": "q = (1/17, 0, 0)", "equivalent_wavevectors": 6, "frequency_cm-1": 15, "speed_km_per_s": 2.8, "lifetime_ps": 60, "percent_of_heat": 1.4}], "heat_capacity_weighted_anharmonic_linewidth_percent_of_frequency": 1.3, "cubic_forces_at_classical_thermal_displacements_percent_of_harmonic": 19, "four_phonon_percent_of_heat_carrying_phonons_scattering": 5, "tunnelling_percent_of_conductivity": 2}, "structure": {"cell": {"a": 4.494, "c": 7.31}, "sites": [["Ca", "1a", 0, 0, 0], ["Mg", "1b", "1/3", "2/3", 0.3447], ["Mg", "1c", "2/3", "1/3", 0.6075], ["Sb", "1b", "1/3", "2/3", 0.7442], ["As", "1c", "2/3", "1/3", 0.2387]], "relaxed_in": "r²SCAN+rVV10", "starting_structure": "a calculated one from the Open Quantum Materials Database"}, "ground_state": {"method": "r²SCAN+rVV10", "program": "dft", "energy_above_hull_meV_per_atom": 24, "magnetic_order": "none"}, "notes_on_the_results": {"notes": ["The conductivity would be 6% higher without four-phonon scattering, and 1% lower in the relaxation-time approximation.", "Our own correction for the longest sound waves, which phono3py's mesh samples poorly, gives 9% of the conductivity.", "By the fitted force constants, the lowest optical mode at Γ is 97 cm⁻¹, moving the atoms mostly perpendicular to c, with 48% of its kinetic energy on As, 39% on Sb and 13% on Mg; and the lowest mode of the waves that double the cell, at A, is 60 cm⁻¹, moving the atoms mostly perpendicular to c, with 77% of its kinetic energy on Sb and 14% on Mg (12% on Mg2). A mode can be low because its atoms are heavy, so these shares needn't show which atom is held most loosely.", "A separate calculation of its harmonic spectrum, by frozen waves, found no imaginary mode at its own wavevectors."]}, "run_times": {"this_property": ["Drawing of randomly displaced supercells: 1 s on 4 vCPUs (AMD EPYC).", "r²SCAN+rVV10 single point, 100 runs: from 7 s (30 atoms, 2×2×2 k-mesh) to 19 s (30 atoms, 3×3×3 k-mesh) on 16 vCPUs (AMD EPYC), summing to 16 min.", "r²SCAN+rVV10 single point, 70 runs: from 12 s (20 atoms, 2×2×2 k-mesh) to 18 s (25 atoms, 8 k-points) on 4 vCPUs (AMD EPYC), summing to 17 min.", "r²SCAN DFPT permittivity and Born charges with their ground state (5 atoms, 144 k-points, 405-point k-mesh for the density and further k-points of its own for the field's response): 63 s on 4 vCPUs (AMD EPYC).", "phono3py and FourPhonon, phonon Boltzmann transport with three-phonon scattering and randomly sampled four-phonon processes, after a fit of force constants to given forces (5 atoms, 2,601 three-phonon q-points): 3.6 min on 16 vCPUs (AMD EPYC).", "Together these used 6.4 vCPU-hours."]}}